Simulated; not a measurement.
{"material": "amorphous Ti₅₁Zr₂₄Nb₂₀La₅ oxide", "family": "optical oxide films and glasses", "design": {"base": "Ti", "second": "La", "second_percent": 5, "third": "Nb", "third_percent": 20, "fourth": "Zr", "fourth_percent": 24}, "nominal_atomic_percent": {"La": 1.63, "Nb": 6.5, "O": 67.48, "Ti": 16.59, "Zr": 7.8}, "method": "One cell of this glass, which learned potentials quenched from the melt and DFT then relaxed. One cell's values scatter about the glass's. Springs kept the hot anions from pairing. So fast a quench leaves more disorder than a real glass has, and the composition may really crystallise or unmix. VASP then calculated the cells in r²SCAN+rVV10 at one k-point, without spin. A cell counts as relaxed if no force is over 0.15 eV/Å. A learned potential proposes how the ions follow a strain or a field, and directions in which it slides are pinned. That can leave one cell's modulus a fifth too high. The moduli are Voigt's averages, an upper bound. Neighbours are counted within 1.32 times the cation's usual distance to its three nearest anions, and their means are over the cations. The mean bond length averages each kind of bond's median. The formation energy is from the elements' crystals and molecules, whose runs had their own cutoff and k-meshes, with no correction. The electrons' responses are plain r²SCAN's. The spectrum is of independent electrons on a finer mesh, with the empty bands raised by HSE06's shift. Tauc's line is fitted where α is 30,000 to 200,000 per cm, and no gap is given where it ends well below the cells' lowest transitions. The index is at 633 nm, from ε∞ in a finite field, with that spectrum's dispersion.", "check_against_measurements": {"summary": "Against measurements on dense films and bulk glasses of oxides and oxynitrides, this method's mean error, and its root-mean-square error in a change, were: density 1% low and 5% (45 cases); Young's modulus 18% low and 21% (29 cases); index 1% high and 3% (34 cases); dielectric constant κ 3% low and 37% (76 cases); Tauc gap 13% low and 23% (31 cases, and 1 with no value). Over amorphous materials of all sorts, they were 1% high and 2% for 50 bond lengths, and 1% high and 13% for 53 coordination numbers. No formation energy or thermal conductivity was compared.", "properties": {"density": {"bar": "met", "least_change_taken_as_resolved": "12%"}, "Young's modulus": {"bar": "missed, with an error in a change of 21% (23% among films), against a bar of 11% and 64% for predicting no change", "least_change_taken_as_resolved": "26%"}, "refractive index": {"bar": "missed, with an error in a change of 4.1% among films, against a bar of 3.5% and 19% for predicting no change", "least_change_taken_as_resolved": "7%"}, "dielectric constant κ": {"bar": "missed, with an error in a change of 37% (45% among films), against a bar of 15% and 90% for predicting no change", "least_change_taken_as_resolved": "57%"}, "Tauc gap": {"bar": "missed, with an error in a change of 23%, against a bar of 9% and 39% for predicting no change", "least_change_taken_as_resolved": "26%"}, "mean bond length": {"bar": "missed, with an error in a change of 2.7% among films, against a bar of 2% and 22% for predicting no change", "least_change_taken_as_resolved": "4%"}, "mean coordination number": {"bar": "missed, with an error in a change of 13% (15% among films), against a bar of 10% and 69% for predicting no change", "least_change_taken_as_resolved": "17%"}}}, "atoms_in_the_cell": {"La": 1, "Nb": 7, "O": 67, "Ti": 16, "Zr": 8}, "density_g_per_cm3": 4.573, "youngs_modulus_gpa": 114.008, "mean_coordination": 6.031, "mean_bond_length_angstrom": 2.021, "formation_energy_ev_per_atom": -3.279, "bulk_modulus_gpa": 96.219, "shear_modulus_gpa": 43.764, "failures": [], "structure_from_the_learned_potential": {"cubic_cell_side_angstrom": 10.712, "positions_angstrom": {"La": [[5.277, 2.971, 6.995]], "Nb": [[7.413, 1.251, 10.612], [1.26, 10.102, 3.35], [10.618, 1.855, 1.366], [5.37, 6.377, 8.201], [2.713, 1.346, 9.67], [10.365, 8.551, 1.027], [8.436, 3.658, 8.012]], "O": [[5.32, 8.407, 9.145], [3.04, 3.37, 2.166], [6.226, 2.78, 0.022], [3.472, 9.63, 7.467], [4.802, 9.602, 5.04], [2.804, 6.177, 3.378], [0.335, 9.487, 10.185], [9.547, 1.097, 5.235], [1.486, 1.264, 8.395], [2.574, 8.735, 3.926], [2.234, 5.558, 0.894], [3.221, 7.337, 6.021], [3.596, 7.904, 0.633], [9.056, 8.229, 7.702], [5.574, 4.463, 1.773], [5.947, 10.601, 10.112], [7.539, 6.279, 1.688], [9.387, 1.66, 0.008], [0.351, 6.763, 8.703], [2.003, 2.366, 6.198], [7.166, 6.836, 9.265], [7.495, 3.341, 6.316], [8.222, 9.453, 5.373], [1.342, 5.594, 6.38], [10.056, 2.813, 8.065], [9.353, 1.951, 2.872], [4.381, 1.297, 8.303], [7.04, 7.213, 4.241], [1.452, 1.319, 3.104], [7.501, 2.215, 8.697], [9.855, 7.15, 5.346], [1.106, 8.571, 6.629], [4.233, 9.713, 2.221], [0.132, 5.339, 3.63], [3.158, 6.873, 8.672], [8.77, 4.882, 9.557], [10.492, 9.607, 4.317], [7.069, 1.33, 4.158], [6.736, 9.627, 3.472], [1.488, 1.385, 0.443], [8.828, 8.699, 2.319], [10.377, 6.714, 1.192], [10.175, 3.544, 5.57], [6.403, 8.587, 0.828], [4.835, 1.438, 1.854], [10.233, 10.468, 7.387], [5.109, 7.181, 2.768], [3.424, 10.325, 10.11], [3.526, 2.974, 10.226], [9.153, 5.487, 7.14], [8.305, 3.908, 1.094], [7.552, 0.546, 1.563], [6.402, 4.671, 8.435], [1.385, 8.673, 1.901], [5.055, 4.631, 4.782], [6.268, 9.981, 7.108], [8.142, 4.632, 3.775], [0.303, 3.739, 1.652], [4.945, 5.712, 10.231], [2.226, 3.954, 4.353], [8.989, 8.093, 10.213], [4.243, 5.096, 7.194], [10.402, 10.557, 1.991], [6.026, 7.318, 6.731], [8.209, 10.332, 9.505], [2.071, 0.056, 5.104], [4.31, 1.751, 4.739]], "Ti": [[2.529, 2.078, 4.541], [4.642, 9.494, 0.486], [9.224, 6.514, 8.656], [1.688, 7.096, 7.483], [9.76, 9.585, 8.898], [3.399, 7.752, 2.564], [4.952, 10.233, 8.307], [6.469, 8.83, 5.605], [10.462, 5.367, 5.436], [3.034, 9.227, 5.785], [9.868, 8.762, 6.038], [3.288, 6.349, 10.435], [4.518, 3.024, 1.115], [7.111, 8.689, 9.873], [7.103, 8.006, 2.566], [1.842, 4.644, 2.524]], "Zr": [[6.238, 5.411, 3.437], [5.337, 0.457, 3.522], [8.675, 10.641, 3.493], [3.26, 5.444, 5.319], [8.519, 2.76, 4.628], [0.197, 1.627, 6.724], [6.917, 4.862, 0.022], [9.374, 5.167, 2.113]]}}, "structure_relaxed_by_dft": {"cubic_cell_side_angstrom": 10.682, "positions_angstrom": {"La": [[5.307, 2.961, 7.13]], "Nb": [[7.483, 1.285, 10.483], [1.336, 10.043, 3.271], [10.652, 1.901, 1.357], [5.379, 6.37, 8.159], [2.708, 1.312, 9.605], [10.32, 8.557, 1.003], [8.579, 3.716, 7.816]], "O": [[5.375, 8.358, 8.995], [3.118, 3.433, 2.075], [6.199, 2.749, 10.628], [3.461, 9.567, 7.402], [4.779, 9.434, 4.977], [2.802, 6.068, 3.585], [0.336, 9.472, 10.12], [9.537, 1.155, 5.192], [1.449, 1.141, 8.369], [2.382, 8.473, 3.972], [2.424, 5.978, 1.242], [3.25, 7.211, 6.123], [3.737, 8.088, 0.617], [9.065, 8.241, 7.641], [5.612, 4.326, 1.749], [5.939, 10.61, 10.038], [7.494, 6.265, 1.634], [9.466, 1.633, 10.654], [0.316, 6.776, 8.755], [1.934, 2.32, 6.204], [7.172, 6.851, 9.28], [7.388, 3.286, 6.267], [8.219, 9.437, 5.292], [1.248, 5.565, 6.41], [10.139, 2.832, 8.245], [9.381, 1.984, 2.838], [4.322, 1.239, 8.273], [6.968, 7.199, 4.189], [1.468, 1.322, 3.063], [7.598, 2.303, 8.638], [9.832, 7.171, 5.26], [1.115, 8.51, 6.614], [3.924, 9.718, 2.432], [0.059, 5.155, 3.714], [3.129, 6.894, 8.721], [8.79, 4.885, 9.481], [10.52, 9.63, 4.272], [7.033, 1.326, 4.051], [6.694, 9.601, 3.413], [1.556, 1.383, 0.457], [8.765, 8.69, 2.276], [10.317, 6.713, 1.232], [9.869, 3.589, 5.905], [6.274, 8.689, 0.862], [4.808, 1.15, 1.647], [10.192, 10.426, 7.282], [5.012, 7.093, 2.695], [3.413, 10.286, 10.1], [3.554, 2.959, 10.159], [9.018, 5.614, 7.112], [8.34, 3.871, 1.026], [7.626, 0.558, 1.466], [6.435, 4.701, 8.41], [1.414, 8.642, 1.822], [5.025, 4.596, 4.83], [6.232, 9.969, 7.001], [8.043, 4.608, 3.728], [0.39, 3.8, 1.588], [4.988, 5.773, 10.231], [2.204, 3.825, 4.33], [8.941, 8.129, 10.181], [4.187, 5.029, 7.294], [10.408, 10.506, 1.939], [6.071, 7.24, 6.675], [8.167, 10.328, 9.399], [2.235, 10.674, 4.968], [4.322, 1.762, 4.727]], "Ti": [[2.51, 1.955, 4.569], [4.608, 9.825, 0.708], [9.138, 6.557, 8.717], [1.648, 7.059, 7.541], [9.735, 9.584, 8.831], [3.243, 7.598, 2.507], [4.939, 10.147, 8.237], [6.478, 8.748, 5.521], [10.321, 5.423, 5.489], [3.02, 9.038, 5.741], [9.853, 8.81, 5.974], [3.391, 6.534, 10.493], [4.552, 2.899, 1.048], [7.03, 8.721, 9.878], [7.04, 7.957, 2.491], [1.901, 4.625, 2.606]], "Zr": [[6.111, 5.377, 3.414], [5.246, 0.383, 3.569], [8.664, 10.623, 3.4], [3.203, 5.3, 5.432], [8.421, 2.74, 4.593], [0.137, 1.661, 6.778], [6.928, 4.821, 10.646], [9.348, 5.127, 2.116]]}}, "run_times": ["melt and quench on the learned potential PET-MAD-S 1.6 (with VASP's single points, to correct its pressure), 6 runs (98 to 102 atoms): 9,769 to 10,249 s each on 4 vCPUs (AMD EPYC).", "r²SCAN+rVV10 relaxation in VASP, 6 runs (98 to 102 atoms): 482 to 7,621 s each on 16 vCPUs (AMD EPYC, Intel Xeon).", "r²SCAN response to a field in VASP, 4 runs (98 to 102 atoms): 2,247 to 4,502 s each on 16 vCPUs (AMD EPYC, Intel Xeon).", "r²SCAN response to a field in VASP (again, by damped steps, as the Born charges had missed their sum rule), 2 runs (101 to 102 atoms): 3,663 to 4,985 s each on 16 vCPUs (AMD EPYC, Intel Xeon).", "r²SCAN+rVV10 force constants in VASP, 4 runs (98 to 102 atoms): 994 to 2,280 s each on 16 vCPUs (AMD EPYC).", "r²SCAN+rVV10 elastic constants in VASP, 6 runs (98 to 102 atoms): 1,366 to 1,941 s each on 16 vCPUs (AMD EPYC, Intel Xeon).", "HSE06 levels in VASP, 4 runs (98 to 102 atoms): 272 to 434 s each on 16 vCPUs (AMD EPYC, Intel Xeon).", "r²SCAN optical spectrum in VASP, 4 runs (98 to 102 atoms): 771 to 1,251 s each on 16 vCPUs (AMD EPYC, Intel Xeon)."]}